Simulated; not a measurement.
{"formula": "Be2Ge2As3P", "space_group": "C2", "property": "point defect", "of": {"defect": "O on P's site"}, "method": {"name": "r²SCAN supercell at one k-point, searched from several starting structures in PBEsol, corrected for its size, and set against HSE06's band edges", "program": "VASP 6.6.1, with our DFT code for the band edges and the permittivity, and pydefect 0.10.1 for the correction", "known_error": "Twenty donors' levels were 0.15 eV from measured ones on average, but the seven deeper than 0.1 eV were 0.4 off and the worst 1.4; formation energies were 0.5 eV off for Schottky and Frenkel pairs, nearly all in halides, and a like calculation of neutral oxygen vacancies was 0.8 eV off."}, "notes": ["Charges from +1 to −3 were calculated, in a supercell of 48 atoms whose images lie 10.0 Å apart. There, at one mean-value k-point, away from Γ, VASP relaxed 17 defect structures with PBEsol, and then, with r²SCAN, the best at each charge that the defect held. A relaxation stops, often at its first step in the second functional, once it is predicted to gain under 4 meV more in the first or 8 meV in the second, and that gain is counted. One that runs out of steps may have up to 50 meV left. The size correction (after Kumagai and Oba) uses a static permittivity of 11.7 to 12.0 by axis.", "O₂ is taken as no richer than at 1000 K and 1 bar, and all else is at 0 K."], "caution": "Some of these results are doubtful; see the notes after them.", "structure": {"cell": {"a": 11.984, "b": 5.35, "c": 5.342, "beta": 116.46}, "sites": [["Be", "4c", 0.1216, 0, 0.8631], ["Ge", "4c", 0.1235, 0.4864, 0.379], ["As", "2a", 0, 0.7696, 0], ["As", "4c", 0.2501, 0.2428, 0.2199], ["P", "2b", 0, 0.2189, 0.5]], "relaxed_in": "r²SCAN", "starting_structure": "a calculated one from the Open Quantum Materials Database"}, "values": {"host_band_gap_eV": 1.33, "stable_charges": [1, 0, -1, -2], "transition_levels": [{"charges": "+1/0", "above_valence_band_eV": 0.04, "below_conduction_band_eV": 1.29}, {"charges": "0/-1", "above_valence_band_eV": 0.66, "below_conduction_band_eV": 0.67}, {"charges": "-1/-2", "above_valence_band_eV": 1.09, "below_conduction_band_eV": 0.24}], "formation_energy_with_fermi_level_at_valence_band_top_eV": {"+1": 3.64, "0": 3.68, "-1": 4.33, "-2": 5.42, "-3": 6.91}, "formation_energy_with_fermi_level_in_mid_gap_eV": 3.67, "growth_for_these_energies": {"favours_the_defect": "most", "chemical_potentials_from_elements_at_0_K_eV": {"O": -5.17, "P": -0.27}, "in_equilibrium_with": ["solid BeGeAs₂ from the Materials Project", "solid GeAs from the Materials Project", "solid BeO from the Materials Project"]}, "unpaired_electrons": {"+1": 0, "0": 1, "-1": 0, "-2": 1}, "capture_of_a_carrier": {"charge_before": 0, "captures": "electron", "zero_phonon_line_eV": 0.67, "relaxation_energy_eV": 0.41, "mean_phonon_energy_meV": 27, "huang_rhys_factor": null, "classical_barrier_to_nonradiative_capture_eV": 0.04, "emission_peak_if_radiative_eV": null, "emission_width_at_300_K_eV": null}}, "ground_state": {"method": "r²SCAN", "program": "our DFT code", "energy_above_hull_meV_per_atom": 3, "magnetic_order": "none"}, "notes_on_the_results": {"notes": ["Aligned by the mean electrostatic potential, HSE06's valence-band top lies 0.21 eV below r²SCAN's, and its conduction-band bottom 0.18 eV above r²SCAN's, whose gap is 0.94 eV with the supercell's settings. Unless it is said below, a deep level stays put while those edges move, so its depth changes by that edge's shift.", "At a charge of +1, it has 2 Be at 1.68 Å and 2 Ge at 2.32 to 2.34 Å, where P had 2 Be at 2.18 Å and 2 Ge at 2.35 Å. At a charge of 0, with one unpaired electron and 47% of the atoms' spin on one Ge, it has 2 Be at 1.64 Å and 1 Ge at 1.99 Å, where P had 2 Be at 2.18 Å and 2 Ge at 2.35 Å (of which 1 Ge is now 2.94 Å away), and lies 0.5 Å off the site. At a charge of −1, it has 2 Be at 1.55 Å and 1 Ge at 2.24 Å, where P had 2 Be at 2.18 Å and 2 Ge at 2.35 Å (of which 1 Ge is now 2.84 Å away), and lies 0.7 Å off the site. At a charge of −2, with one unpaired electron and 58% of the atoms' spin on two Ge and two As, it has 2 Be at 1.50 Å, where P had 2 Be at 2.18 Å and 2 Ge at 2.35 Å (of which 2 Ge are now 2.70 to 2.74 Å away), and lies 0.9 Å off the site.", "These energies put the crystal 3 meV per atom above its competing phases of other formulas, which is within the functional's error, so it is taken as level with them, which narrows the chemical potentials' range or fixes them.", "At a charge of 0 the defect can capture an electron from the conduction-band bottom, which frees 0.67 eV. The atoms then move, by 7.6 amu^½ Å in mass-weighted distance, and give 0.41 eV to phonons, so the emission peaks at 0.26 eV. By the forces that set off that motion, the phonons' mean energy is 27 meV, and so the Huang–Rhys factor is 16. That makes the band 0.25 eV wide at half its height in the cold, and 0.36 eV at 300 K. The two states' parabolas cross 0.04 eV up, which is the classical barrier to capture without light. Any error in HSE06's gap passes into these energies. Stiff modes rule the phonons' mean energy, and far softer ones the atoms' motion, so that Huang–Rhys factor can't be trusted. By these energies so much of what the capture frees goes to phonons that it would hardly give light, so its peak and width are only for information. In our tests in GaN, this method's emission peaks were 0.15 to 0.9 eV too low.", "That near the conduction-band bottom, and at so high a charge, (−1/−2) may not lie in the gap at all, given the error of the correction for the cell's size. Not every starting structure settled in the search for a distortion that traps a hole at a charge of −1, so a lower state at a charge of 0 may have been missed.", "The size correction reaches 1.9 eV, so the energy at a charge of −3 is less sure. The level (+1/0) lies inside r²SCAN's own valence band, and would leave the gap if it moved with that edge to HSE06's. The level (+1/0) lies so near the valence-band top that the charge +1 may not be stable. Only the nearest neighbours are listed, so longer bonds may be left out.", "The remaining notes are on the crystal's structure and ground state.", "At its size, the gap in r²SCAN is typically 20 to 40% too narrow, by our tests, and can be under half the real one."]}, "run_times": {"this_property": ["Our DFT code, r²SCAN single point (8 atoms, 60 k-points): 11 s on 4 vCPUs (AMD EPYC).", "Our DFT code, HSE06 single point with band energies (8 atoms, 5×5×5 k-mesh, bands at 3 k-points): 99 s on 16 vCPUs (AMD EPYC).", "Our DFT code, r²SCAN single point with band energies (8 atoms, 135 k-points, bands at 4 k-points): 16 s on 4 vCPUs (AMD EPYC).", "Our DFT code, r²SCAN DFPT Γ-point phonons, permittivity and Born charges with their ground state (8 atoms, 128 k-points, 432-point k-mesh for the density and further k-points of its own for the field's response): 1.8 min on 16 vCPUs (AMD EPYC).", "pydefect, finite-size charge corrections, 20 runs: 2 to 3 s each on 4 vCPUs (AMD EPYC), summing to 51 s.", "Its runs, timed or not, include those on the perfect crystal, and any on an element, but not those behind its hull of competing phases."]}}